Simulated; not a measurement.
{"formula": "AgCd2GaS4", "space_group": "Pmn2_1", "property": "barrier to an ion's migration", "of": {"ion": "Ag", "charge": 1, "mechanism": "vacancy", "path": "the easiest"}, "method": {"name": "r²SCAN in a supercell, on paths from nudged elastic bands in the learned potential PET-MAD", "program": "The DFT code, with UPET 0.3.1 and ASE 3.30 for the paths"}, "notes": ["The barrier is the least energy, above the lowest form of one isolated vacancy, at which the hops that were found join into an endless path. The energy to make the vacancy, its binding to other defects, and zero-point motion are left out.", "The supercell has 64 atoms and repeats every 12.6 Å, with the crystal's lattice held. The vacancy is made by removing Ag⁺, against a uniform background charge, so no polaron goes with it.", "The potential's own values, the neighbours at the saddle and the size corrections come from structures that the learned potential PET-MAD relaxed and DFT didn't. The potential was trained on r²SCAN, and has no notion of charge.", "Each energy has its own size correction, for the strain between the defect and its periodic copies, which the potential finds in a cell of 256 atoms.", "Fixed settings of the search for hops, unless a run says otherwise: BFGS relaxes the defect's forms to 0.015 eV/Å or for 150 steps, whichever comes first. A band starts with 5 to 9 images between its ends, and has springs of 1 eV/Å² and the improved tangent. FIRE moves it to 0.3 eV/Å or for 25 steps, and then, with its top image climbing and looser limits for the others, to 0.04 eV/Å or for 80 steps. A band that passes a resting place is split there. A top image that hasn't settled is then moved on its own, by BFGS. A hop is given up if its ends relax to other places, if over 0.12 eV/Å is left on its top image, or if an atom jumps over 2.2 Å between images. In a larger cell BFGS relaxes each form and saddle to 0.01 eV/Å or for 110 steps, with a saddle kept from moving along its band. Any band still running 120 minutes into the search is stopped, and so is any relaxation at 180 minutes.", "Fixed settings of DFT's correction of a hop: it takes up to 10 quasi-Newton steps, which start from the potential's force constants and move no atom over 0.2 Å. They end once the next is predicted to change the energy by under 0.02 eV, or 0.06 after the last that is allowed, and that change is added. A saddle whose first forces reach 0.15 eV/Å (rms) is also tested by a step off it, if any step is left.", "The remaining notes are on the crystal's structure and ground state.", "r²SCAN puts Cu's and Ag's filled d levels too high, so such a compound's gap is typically 0.6 to 1.1 eV too narrow, and can close."], "caution": "Some of these results are doubtful; see the notes after them.", "values": {"barrier_eV": 1.2, "path_crosses_the_crystal": "in the ac plane", "hops_calculated_in_DFT": [{"between": "two Ag sites", "length_Å": 5.71, "saddle_above_the_lowest_form_eV": 1.2}], "neighbours_of_the_moving_ion": {"at_the_limiting_saddle": "3 S at 2.55 to 2.63 Å and 2 Cd at 2.85 to 3.02 Å", "nearest_other_atom_there": "Ga at 2.89 Å", "nearest_S_there_had_they_not_moved": "2.41 to 2.65 Å", "nearest_S_when_it_is_on_its_lattice_site": "4 at 2.57 Å"}, "size_correction_in_the_barrier_eV": -0.04, "by_the_learned_potential_alone": {"barrier_eV": 1.18, "energies_along_the_limiting_hop_without_size_correction_eV": [0.0, 0.13, 0.42, 0.79, 1.07, 1.22, 1.1, 0.75, 0.44, 0.15, 0.0], "limiting_hop_bows_by_Å": 0.3}}, "structure": {"cell": {"a": 8.178, "b": 6.926, "c": 6.631}, "sites": [["Ag", "2a", 0, 0.1596, 0], ["Cd", "4b", 0.2472, 0.3239, 0.496], ["Ga", "2a", 0, 0.8228, 0.4998], ["S", "2a", 0, 0.1338, 0.6146], ["S", "2a", 0, 0.8201, 0.1557], ["S", "4b", 0.2324, 0.6749, 0.6125]], "relaxed_in": "r²SCAN", "starting_structure": "a measured one from the Crystallography Open Database"}, "ground_state": {"method": "r²SCAN", "program": "dft", "energy_above_hull_meV_per_atom": 0, "magnetic_order": "none"}, "notes_on_the_results": {"notes": ["For the vacancy and the saddle, DFT's energy is that of a structure which the potential relaxed and DFT didn't, since DFT's forces on it were already small.", "On the potential's vacancy and saddle, r²SCAN found forces of 0.03 eV/Å (rms), so small that the energy to be gained by relaxing was only estimated.", "Joining hops into one network in all three directions takes 1.80 eV, by a calculation that rests partly on structures which only the potential relaxed.", "In the supercell the potential has 1.22 eV for the saddle that limits its own easiest path, and on the same structures, with no atom moved, a second potential, PET-OMat, has 1.28 eV.", "The search follows a limited number of forms and hops, and can miss a lower path. Of 7 candidate hops, all were followed to a saddle."]}, "run_times": {"this_property": ["The learned potential PET-MAD, relaxations and nudged elastic bands for a vacancy's hops (63 atoms, at least 7 paths, minima and saddles relaxed again with 255 atoms): 19 min on 16 vCPUs (Intel Xeon).", "The learned potential PET-MAD, finite-difference Hessian to precondition DFT's steps, 2 runs (63 atoms): 36 to 38 s each on 4 vCPUs (Intel Xeon).", "r²SCAN single point, 2 runs (63 atoms, 1 k-point, charged cell): 35 s each on 4 vCPUs (AMD EPYC).", "Together these used 5.2 vCPU-hours."]}}